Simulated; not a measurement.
{"formula": "LaY2Si6", "space_group": "P6/mmm", "property": "electric field gradients and quadrupole couplings", "method": {"name": "r²SCAN", "program": "dft", "known_error": "In our tests on 74 crystals, 83 quadrupole couplings of various elements lay typically 10% from the measured ones, and within 25% four times in five, though small ones can be far off."}, "notes": ["The gradients are for atoms at rest. Vzz is the tensor's principal value of largest size. A coupling is the size of eQVzz/h, for the isotope's tabulated quadrupole moment Q (Stone, IAEA, INDC(NDS)-0833, 2021)."], "caution": "Some of these results are doubtful; see the notes after them.", "values": {"sites": {"La": {"Vzz_1e21_V_per_m2": 2.7, "asymmetry": 0.0, "Vzz_axis": "along c", "isotope": "139La", "quadrupole_coupling_size_MHz": 13.4, "highest_NQR_line_MHz": 2.88}, "Y": {"Vzz_1e21_V_per_m2": -2.09, "asymmetry": 0.0}, "Si": {"Vzz_1e21_V_per_m2": -2.31, "asymmetry": 0.46}}}, "structure": {"cell": {"a": 7.092, "c": 4.123}, "sites": [["La", "1a", 0, 0, 0], ["Y", "2c", "1/3", "2/3", 0], ["Si", "6k", 0.3371, 0, 0.5]], "relaxed_in": "r²SCAN", "starting_structure": "a calculated one from the Alexandria database"}, "ground_state": {"method": "r²SCAN", "program": "dft", "energy_above_hull_meV_per_atom": 82, "magnetic_order": "none"}, "notes_on_the_results": {"notes": ["At Y and Si, a coarser mesh of k-points may change the gradient by up to a quarter, or by 0.04 × 10²¹ V/m² where it is small."]}, "run_times": {"this_property": ["r²SCAN single point with electric field gradients (9 atoms, 2,880 k-points): 8 s on 16 vCPUs (AMD EPYC).", "r²SCAN single point with electric field gradients (9 atoms, 1,296 k-points): 18 s on 4 vCPUs (AMD EPYC).", "Together these used 3.3 vCPU-minutes."]}}